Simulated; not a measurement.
{"formula": "Ba4Bi2O", "space_group": "I4mm", "property": "Seebeck coefficient against doping and temperature", "of": {"carriers": "electrons"}, "method": {"name": "Boltzmann equation at a constant relaxation time, on HSE06's bands with spin–orbit coupling, as our own script fitted them to its levels and r²SCAN's", "program": "The DFT code and BoltzTraP2 26.3.1", "known_error": "In our tests on 16 doped crystals with gaps under 1 eV in r²SCAN, it missed 66 measured coefficients by 20 μV/K in the median, and nine in ten by under 70. Our checks add no k-points between the lines that a note describes, so a value can occasionally be off by several times what they show, above all where many bands cross near an edge, as in a supercell."}, "notes": ["Each mass is that of one parabolic band with as many electrons and the same conductivity or Seebeck coefficient. Those are of the electrons alone, and count the undoped crystal's own among them.", "The values without an axis are for grains of all orientations side by side.", "While one sign of carrier conducts, the coefficient depends on how the relaxation time changes with energy, and not on its length. The second set of values has scattering in proportion to the density of states, which in doped crystals missed measurements by more, nearly always falling short, and sometimes had the wrong sign.", "Doping only moves the Fermi level in the static crystal's bands, which is crude at 10²¹ per cm³. Phonon drag and polarons are left out, and whether the crystal can be so doped or so heated isn't calculated.", "The remaining notes are on the crystal's structure and ground state.", "The ground state's two gaps alone don't show whether spin–orbit coupling has inverted the bands.", "Without spin–orbit coupling, the gap in r²SCAN+rVV10 of a compound of Pb, Bi or Po can be far wider than the real one, as it is in PbTe and Bi₂Te₃.", "With spin–orbit coupling a gap in r²SCAN+rVV10 is usually too narrow, unless the bands are inverted, so it needn't be nearer the real one than the gap without."], "caution": "Some of these results are doubtful; see the notes after them.", "structure": {"cell": {"a": 5.26, "c": 18.766}, "sites": [["Ba", "2a", 0, 0, 0], ["Ba", "2a", 0, 0, 0.3436], ["Ba", "4b", 0, 0.5, 0.1632], ["Bi", "2a", 0, 0, 0.5276], ["Bi", "2a", 0, 0, 0.8023], ["O", "2a", 0, 0, 0.144]], "relaxed_in": "r²SCAN+rVV10", "starting_structure": "a calculated one from the Materials Project"}, "values": {"net_doping_per_cm3": [1e+18, 1e+19, 1e+20, 1e+21], "seebeck_coefficient_microvolt_per_K": {"300 K": [-308, -132, -50, null], "600 K": [-394, -221, -94, null], "900 K": [-129, -279, -141, null]}, "seebeck_coefficient_with_scattering_by_density_of_states_microvolt_per_K": {"300 K": [-253, -83, -17, null], "600 K": [-328, -150, -26, null], "900 K": [-123, -195, -49, null]}, "seebeck_coefficient_by_axis_microvolt_per_K": {"a": {"300 K": [-307, -131, -49, null], "600 K": [-390, -219, -93, null], "900 K": [-109, -276, -140, null]}, "c": {"300 K": [-322, -147, -60, null], "600 K": [-427, -243, -99, null], "900 K": [-380, -306, -146, null]}}, "conductivity_over_relaxation_time_1e18_per_ohm_m_s": {"300 K": [0.14, 1.2, 7.6, null], "600 K": [0.11, 1.0, 7.2, null], "900 K": [0.22, 0.85, 6.4, null]}, "conductivity_over_relaxation_time_by_axis_1e18_per_ohm_m_s": {"a": {"300 K": [0.19, 1.7, 10, null], "600 K": [0.15, 1.4, 9.5, null], "900 K": [0.3, 1.1, 8.5, null]}, "c": {"300 K": [0.033, 0.32, 2.8, null], "600 K": [0.031, 0.3, 2.6, null], "900 K": [0.049, 0.27, 2.2, null]}}, "undoped_seebeck_coefficient_microvolt_per_K": {"300 K": 105, "600 K": 64, "900 K": 39}, "undoped_seebeck_coefficient_with_scattering_by_density_of_states_microvolt_per_K": {"300 K": 15, "600 K": -1, "900 K": 5}, "undoped_seebeck_coefficient_by_axis_microvolt_per_K": {"a": {"300 K": 135, "600 K": 88, "900 K": 62}, "c": {"300 K": -455, "600 K": -374, "900 K": -326}}, "undoped_conductivity_over_relaxation_time_1e18_per_ohm_m_s": {"300 K": 8.2e-05, "600 K": 0.024, "900 K": 0.2}, "undoped_conductivity_over_relaxation_time_by_axis_1e18_per_ohm_m_s": {"a": {"300 K": 0.00012, "600 K": 0.035, "900 K": 0.29}, "c": {"300 K": 1.2e-05, "600 K": 0.0039, "900 K": 0.035}}, "undoped_carriers_of_each_sign_per_cm3": {"300 K": 270000000000000.0, "600 K": 1e+17, "900 K": 1.1e+18}, "fermi_level_above_the_conduction_band_bottom_eV": {"300 K": [-0.03, 0.06, 0.23, null], "600 K": [-0.12, 0.01, 0.22, null], "900 K": [-0.2, -0.05, 0.18, null]}, "conductivity_mass_in_electron_masses": {"300 K": [0.21, 0.23, 0.37, null], "600 K": [0.26, 0.28, 0.39, null], "900 K": [0.33, 0.34, 0.44, null]}, "seebeck_mass_in_electron_masses": {"300 K": [0.23, 0.24, 0.37, null], "600 K": [0.26, 0.27, 0.36, null], "900 K": [0.31, 0.32, 0.4, null]}, "highest_power_factor_over_relaxation_time_1e10_W_per_m_K2_s": {"300 K": null, "600 K": 11, "900 K": 25}, "doping_at_that_power_factor_per_cm3": {"300 K": null, "600 K": 7e+20, "900 K": 9e+20}, "seebeck_coefficient_at_that_power_factor_microvolt_per_K": {"300 K": null, "600 K": -64, "900 K": -92}, "with_a_coefficient_of_at_least_100_microvolt_per_K": {"highest_power_factor_over_relaxation_time_1e10_W_per_m_K2_s": {"300 K": 2.2, "600 K": 6.3, "900 K": 16}, "doping_at_that_power_factor_per_cm3": {"300 K": 8e+18, "600 K": 8e+19, "900 K": 3e+20}, "seebeck_coefficient_at_that_power_factor_microvolt_per_K": {"300 K": -148, "600 K": -101, "900 K": -100}}, "gap_of_these_bands_eV": 0.49}, "ground_state": {"method": "r²SCAN+rVV10", "program": "dft", "energy_above_hull_meV_per_atom": 0, "magnetic_order": "none"}, "notes_on_the_results": {"notes": ["The bands are r²SCAN's, corrected by a fit to HSE06's own levels at 55 k-points. Near the edges the fit misses a point that is left out of it by about 16 meV, on average.", "The bands have a gap of 0.49 eV, against a gap of 0.37 eV in r²SCAN with spin–orbit coupling.", "Within 0.3 eV of their bottom, the conduction bands have minima at the zone-boundary point k = (0, 0, 1) (one valley). Here k is in the reciprocal axes of the conventional cell. Valleys with a barrier of under 15 meV between them count as one. Where two bands cross, the interpolation can make the crossing look like a valley.", "The sums count the calculated bands' states within 1.2 eV of the band edges, with BoltzTraP2's limit on the Fermi function's argument (fd._FD_XMAX) set to 60. For the second set, our script finds the mean squared velocity at each energy in bins of 0.005 meV, on up to eight randomly shifted k-meshes.", "BoltzTraP2 interpolated the bands from 209 k-points that symmetry leaves distinct, and misses further points near the edges by about 3 meV. The crystal's lattice planes lie up to 9.4 Å apart, so each k-point near a band edge was put on a line of 12 across the zone, at right angles to those planes. As a check, the sums were repeated with lines of half as many, and with a Fourier series that is smoother from one line to the next, each time with other random shifts. That changes the given tables of Seebeck coefficients and conductivities by 5% or less, with a coefficient's size taken as at least 86 μV/K and at most 500. Any that it changes by over 5%, or doesn't give, is null, as is an axis's coefficient wherever its conductivity is. So is any mass or power factor that rests on one, or itself changes by over 10%, or whose best doping isn't settled.", "The undoped crystal's own electrons and holes change the coefficient by 10 μV/K or more up to 10¹⁸ per cm³ at 600 K and up to 10¹⁹ at 900 K, and the second set's often at heavier doping and lower temperature too. Those values hang on the gap, and on giving electrons and holes the same relaxation time.", "The undoped values hang on the gap, and the coefficient above all on the assumption that electrons and holes have the same relaxation time. At 600 K the two sets disagree even in its sign, so the bands alone don't settle it. At 300 K they hold only for a perfect crystal, since a real one's defects can outnumber so few carriers.", "A null Seebeck coefficient at one doping is where the Fermi level would lie over 0.5 eV beyond the gap, which wasn't calculated.", "The highest power factor is sought among the dopings of 10¹⁷ to 10²¹ per cm³ that give the coefficient the carriers' own sign, and leave the Fermi level within 0.5 eV of the gap. At 600 and 900 K it is still rising at one of those limits. At 600 and 900 K its coefficient is under 100 μV/K in size, so the carriers' own conduction of heat would leave a poor thermoelectric."]}, "run_times": {"this_property": ["r²SCAN single point, 2 runs (7 atoms): 6 s (36 k-points) and 18 s (147 k-points) on 4 vCPUs (Intel Xeon).", "r²SCAN single point with band energies, 2 runs (7 atoms, 100 k-points): 8 s (bands at 3 k-points) and 15 s (bands at 59 k-points) on 4 vCPUs.", "r²SCAN+SOC single point with band energies, 5 runs (7 atoms, 64 k-points): from 11 s (bands at 20 k-points) to 48 s (bands at 113 k-points) on 16 vCPUs, summing to 2.1 min.", "r²SCAN+SOC single point with band energies, 3 runs (7 atoms, 64 k-points): from 28 s (bands at 6 k-points) to 50 s (bands at 7 k-points) on 4 vCPUs (Intel Xeon), summing to 1.8 min.", "Gaussian-process model of a hybrid's correction to the bands, 4 runs: 1 to 2 s each on 4 vCPUs (Intel Xeon), summing to 5 s.", "HSE06+SOC single point with band energies, 3 runs (7 atoms, 25 k-points, light settings): from 4.2 min (bands at 19 k-points) to 5.6 min (bands at 15 k-points) on 16 vCPUs, summing to 14 min.", "BoltzTraP2, band interpolation and Boltzmann transport, 3 runs (7 atoms, 18 bands): from 18 s (209 irreducible k-points) to 25 s (177 irreducible k-points) on 4 vCPUs (AMD EPYC), summing to 66 s.", "BoltzTraP2, band interpolation and search for valleys (7 atoms, 18 bands, 102 irreducible k-points): 7 s on 4 vCPUs (AMD EPYC).", "Together these used 4.7 vCPU-hours."]}}